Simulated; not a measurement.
{"formula": "SiSeS", "space_group": "C2/m", "property": "surface energy and band edges", "of": {"face": "(2 0 -1)", "termination": "S, with Se at 1.13 Å beneath it as cut"}, "method": {"name": "r²SCAN+rVV10 on a slab, with HSE06 for the band edges that are marked so", "program": "dft", "known_error": "In our tests on ten faces, ionisation energies were on average 0.4 eV off in HSE06 and 0.8 in r²SCAN, and up to 1.1 and 1.7 too low (MgO), and seven faces' affinities 0.3 and 0.4 eV off on average, and up to 0.9 and 1.2; the surface energy is untested."}, "notes": ["Layers, chains or molecules can stay where the learned potential left them, with forces under the limit, so the outer atoms' moves are unsure.", "The cut breaks no bond between nearest neighbours.", "The slab is bare and stoichiometric. A learned potential (PET-OMat) chose its cut and starting positions, from which r²SCAN+rVV10 relaxed it, with its middle held. A reconstruction may have been missed.", "The remaining notes are on the crystal's structure and ground state.", "The gap in r²SCAN+rVV10 is typically 20 to 30% too narrow, by our tests."], "structure": {"cell": {"a": 11.296, "b": 5.684, "c": 5.688, "beta": 120.38}, "sites": [["Si", "4g", 0, 0.2439, 0], ["Se", "4i", 0.3734, 0, 0.6543], ["S", "4i", 0.1137, 0, 0.9046]], "relaxed_in": "r²SCAN+rVV10", "starting_structure": "a calculated one from the Open Quantum Materials Database", "slab": {"atoms": 30, "thickness_A": 24.6, "surface_cell": {"a": 5.68, "b": 6.31, "gamma": 63.2}}}, "values": {"surface_energy_J_per_m2": 0.11, "ionisation_energy_eV": 6.15, "electron_affinity_eV": 3.66, "ionisation_energy_hse06_eV": 6.54, "electron_affinity_hse06_eV": 3.39, "gap_at_face_eV": 2.49, "tensile_surface_stress_averaged_over_directions_N_per_m": -0.1, "outer_atoms_move_out_from_slab_middle_A": {"S": 0.02}}, "ground_state": {"method": "r²SCAN+rVV10", "program": "dft", "energy_above_hull_meV_per_atom": 15, "magnetic_order": "none"}, "run_times": {"this_property": ["The learned potential PET-OMat, first guess at the structure, which DFT may not use (6 atoms): 7 s on 4 vCPUs (AMD EPYC).", "The learned potential PET-OMat, screening and relaxations of candidate slabs, 3 runs (at most 128 atoms): from 28 s (1 face) to 97 s (14 faces) on 16 vCPUs (Intel Xeon), summing to 2.8 min.", "r²SCAN+rVV10 relaxation in a fixed cell, 6 runs (9 k-points, cell with vacuum): from 9 s (18 atoms, 5 steps) to 18 s (30 atoms, 4 steps) on 16 vCPUs (AMD EPYC), summing to 78 s.", "r²SCAN+rVV10 single point, 9 runs: from 9 s (6 atoms, 80 k-points) to 29 s (18 atoms, 16 k-points, cell with vacuum) on 4 vCPUs (AMD EPYC), summing to 2.6 min.", "r²SCAN+rVV10 single point, 3 runs (30 atoms, 16 k-points, cell with vacuum): 10 to 19 s each on 16 vCPUs (AMD EPYC), summing to 44 s.", "r²SCAN+rVV10 single point with band energies, 3 runs (30 atoms, 16 k-points, cell with vacuum): from 25 s (bands at 26 k-points) to 28 s (bands at 28 k-points) on 16 vCPUs (AMD EPYC), summing to 80 s.", "r²SCAN+rVV10 single point with band energies, 2 runs (6 atoms, bands at 1 k-point): 7 s (60 k-points) and 7 s (48 k-points) on 4 vCPUs (AMD EPYC).", "HSE06 single point with band energies, 2 runs (6 atoms, 60 k-points): 11 s (bands at 1 k-point) and 14 s (bands at 3 k-points) on 16 vCPUs (AMD EPYC).", "HSE06 single point, 3 runs (18 atoms, 9 k-points, cell with vacuum): 2.5 to 3.5 min each on 16 vCPUs (AMD EPYC), summing to 8.6 min.", "Together these used 4.2 vCPU-hours.", "These runs were for 3 cuts of its faces together."]}}